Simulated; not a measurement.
{"formula": "K6AlBi3", "space_group": "P2_1/m", "property": "Bader charges", "method": {"name": "r²SCAN+rVV10, with Bader's analysis of the density", "program": "our DFT code", "known_error": "In our tests on over 100 crystals, our DFT code's and VASP's mean charges of an element differed by 0.01 e in the median, and by about 0.3 e at most, in perchlorates, where our DFT code's match a calculation with all the electrons."}, "notes": ["A Bader charge is not an oxidation state: in a salt it's usually smaller, and in an alloy it also counts how the atoms share the space.", "Our own script averages the atoms' charges, and gives any maximum of the density on a bond between two like atoms of a non-metal or metalloid to those atoms.", "The values leave out spin–orbit coupling.", "The remaining notes are on the crystal's structure and ground state.", "The ground state's two gaps alone don't show whether spin–orbit coupling has inverted the bands.", "Without spin–orbit coupling, the gap in r²SCAN+rVV10 of a compound of Pb, Bi or Po can be far wider than the real one, as it is in PbTe and Bi₂Te₃.", "With spin–orbit coupling a gap in r²SCAN+rVV10 is usually too narrow, unless the bands are inverted, so it needn't be nearer the real one than the gap without."], "structure": {"cell": {"a": 10.482, "b": 6.059, "c": 12.157, "beta": 100.6}, "sites": [["K", "2e", 0.0411, 0.25, 0.0789], ["K", "2e", 0.0538, 0.25, 0.4538], ["K", "2e", 0.3661, 0.25, 0.9806], ["K", "2e", 0.3784, 0.25, 0.3268], ["K", "2e", 0.4106, 0.25, 0.6323], ["K", "2e", 0.7468, 0.25, 0.2146], ["Al", "2e", 0.821, 0.25, 0.7194], ["Bi", "2e", 0.0788, 0.25, 0.776], ["Bi", "2e", 0.6682, 0.25, 0.8791], ["Bi", "2e", 0.7106, 0.25, 0.5026]], "relaxed_in": "r²SCAN+rVV10", "starting_structure": "a guess, made by putting other elements into another crystal's structure, and relaxing or resizing it with learned potentials"}, "values": {"mean_charges_e": {"K": 0.73, "Al": 1.21, "Bi": -1.86}, "mean_basin_volumes_Å3": {"K": 25.4, "Al": 19.4, "Bi": 69.2}}, "ground_state": {"method": "r²SCAN+rVV10", "program": "our DFT code", "energy_above_hull_meV_per_atom": 0, "magnetic_order": "none"}, "run_times": {"this_property": ["Our DFT code, r²SCAN+rVV10 single point with Bader charges (20 atoms, 54 k-points): 19 s on 16 vCPUs (Intel Xeon)."]}}